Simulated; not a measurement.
{"formula": "La2Y4Sn3O2", "space_group": "I4/mmm", "property": "magnetic ground state among collinear orders", "method": {"name": "r²SCAN", "program": "dft", "known_error": "On metals with no moment on V to Ni or in an f shell in our tests, it told rightly whether a magnet has a net moment or is an antiferromagnet in 4 of 7, gave moments to 7 of 18 that have no magnetic order, and made weak magnets' moments several times too large. Its competing phases and elements may have used any of our builds. Put on one zero, their energies agreed within 0.13 meV per atom in nine of ten, but about one magnetic run in fifty ended in another state."}, "notes": ["The moments are spins alone, and a site's is that within a sphere whose radius is about 0.4 of its atom's shortest bond.", "The values with spin–orbit coupling rest on a further run, with no atom moved and the spins started along c. All the others leave it out.", "The polarisation is averaged over about 0.1 eV.", "r²SCAN can give a metal moments that are too large, or that the real one lacks, and can choose the wrong order."], "caution": "Some of these results are doubtful; see the notes after them.", "structure": {"cell": {"a": 4.693, "c": 25.731}, "sites": [["La", "4e", 0, 0, 0.3047], ["Y", "8g", 0, 0.5, 0.0808], ["Sn", "2a", 0, 0, 0], ["Sn", "4e", 0, 0, 0.1708], ["O", "4e", 0, 0, 0.4084]], "relaxed_in": "r²SCAN", "starting_structure": "a calculated one from the Alexandria database"}, "values": {"magnetic_order": "ferromagnetic", "kind_of_order_is_decided_in_this_method": false, "net_moment_μB_per_formula_unit": 1.23, "magnetisation_T": 0.051, "site_moments_μB": {"La": 0.09, "Y": 0.03}, "spin_polarisation_at_fermi_level_percent": 22, "with_spin_orbit": {"net_spin_moment_μB_per_formula_unit": 1.06}, "without_it_on_the_same_k_points": {"net_spin_moment_μB_per_formula_unit": 1.06}, "list_of_orders": [{"order": "parallel spins", "energy_meV_per_magnetic_atom": 0}, {"order": "no moments", "energy_meV_per_magnetic_atom": 27}]}, "ground_state": {"method": "r²SCAN", "program": "dft", "energy_above_hull_meV_per_atom": 48}, "notes_on_the_results": {"notes": ["A rougher run with slight opposed spins ended close enough in energy to parallel spins that those may not be the lowest, so the kind of order isn't decided.", "By their coarse meshes of k-points, the list's energies can be several meV off.", "This is the lowest state found from six collinear starts. The list's distances and energies, per La, are from rougher runs with fewer k-points, on the structure relaxed from parallel spins. With the two compared states relaxed and with the full k-points, the best other state lies 18.8 meV per La higher. Most of the moment lies outside the spheres of the atoms that count as magnetic, so these energies aren't couplings between those atoms' spins. One rougher run, whose opposed spins are slight within the atomic spheres, ended 8.4 meV per La above parallel spins, and isn't counted among the other states. So parallel spins may lead by less or not at all."]}}